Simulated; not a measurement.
{"formula": "RhAl", "space_group": "Pm-3m", "property": "relaxed structure and ground state", "method": {"name": "optB88-vdW", "program": "VASP 6.6.1", "in_general": "The crystal is relaxed with density functional theory in VASP, a plane-wave PAW code, using optB88-vdW, a nonlocal van der Waals functional, with spin. DFT starts from a learned potential's guess (PET-MAD or PET-OMat) where that lies near the starting structure, and from the starting structure too where the guess goes far. A few collinear magnetic orders are tried wherever a moment survives, and the relaxation keeps the starting symmetry unless such an order lowers it. All this is at 0 K, for perfectly ordered crystals, without zero-point energy, spin–orbit coupling or a Hubbard U. VASP gives the energies, forces and stresses, and our own optimiser moves the atoms and the cell, with the stress corrected for the finite cutoff."}, "values": {"volume_Å3_per_atom": 13.49, "density_g_per_cm3": 8.0, "formation_energy_eV_per_atom": -1.077, "band_gap_eV": 0.0, "magnetic_order": "none"}, "structure": {"cell": {"a": 2.999}, "sites": [["Rh", "1a", 0, 0, 0], ["Al", "1b", 0.5, 0.5, 0.5]], "relaxed_in": "optB88-vdW", "starting_structure": "a calculated one from the Materials Project", "before_relaxation": {"space_group": "Pm-3m", "cell": {"a": 2.977}, "sites": [["Rh", "1a", 0, 0, 0], ["Al", "1b", 0.5, 0.5, 0.5]]}}, "notes_on_the_results": {"notes": ["Relaxed RhAl: space group Pm-3m, 2 atoms in the primitive cell, 13.49 Å³ per atom, 8.00 g/cm³", "Neighbours: Rh has 8 Al at 2.60 Å and 6 Rh at 3.00 Å. Al has 8 Rh at 2.60 Å and 6 Al at 3.00 Å.", "Formation energy: −1.077 eV per atom, from fcc Rh (space group Fm-3m) and fcc Al (space group Fm-3m).", "Magnetism: no moments. No lower state came from starting with parallel spins.", "Band gap (optB88-vdW): none, so it is a metal. The density of states at the Fermi level, averaged over about 0.1 eV, is 0.26 per eV per atom."]}, "run_times": {"this_calculation": ["VASP, optB88-vdW single point, 3 runs (2 atoms, light settings): from 10 s (1,458 k-points) to 14 s (1,458 k-points, spin-polarised) on 16 vCPUs (AMD EPYC), summing to 38 s.", "The learned potential PET-OMat, finite-difference Hessian to precondition DFT's relaxation, 2 runs (2 atoms): 8 to 9 s each on 4 vCPUs (AMD EPYC).", "VASP, optB88-vdW relaxation, 2 runs (2 atoms, 3 steps): 34 s (13×13×13 k-mesh) and 36 s (4,000 k-points) on 16 vCPUs.", "VASP, optB88-vdW single point with band energies (2 atoms, 1,458 k-points, bands at 146 k-points): 20 s on 16 vCPUs (Intel Xeon).", "Together these used 35 vCPU-minutes."]}}